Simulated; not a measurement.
{"what": "The passage of one Co atom through monolayer 1H-MoSe₂ with no defect.", "series": ["Metals through monolayer 1H-MoSe₂ with no defect (the metal changes)", "Co through openings in monolayer 1H-MoSe₂ (the opening changes)", "Co through sheets with no defect (the sheet changes)"], "method": "Plane-wave PAW DFT in our DFT code, with a smooth cutoff about 510 eV, Gaussian smearing of 0.01 eV, a dipole correction and a search for lower electronic states at each minimum and top. Structures, and every value that names no other method, are from r²SCAN+rVV10 on Γ alone, at its own lattice constant. The values of HSE06+rVV10, rev-vdW-DF2, RPBE are single points at those structures, and not their own minima or saddles. HSE06's rVV10 has our DFT code's own fitted damping. RPBE has no dispersion. Each value under energies includes the change that r²SCAN+rVV10 gave on a Γ-centred 3×3 k-mesh. The periodic cell is neutral, with one guest, and the sheet free-standing, with no substrate, metal film or field. Energies are static, with no zero-point or thermal terms, and with collinear spin and no spin–orbit coupling.", "search": "The learned potential PET-MAD-S 1.6 proposed the structures: it dropped the atom on up to ten spots of each face (or of one, where they're alike) and put it at 16 random places in the sheet, all within 2.5 Å of the cell's middle, and relaxed 8 ways through, of which 3 had their minima relaxed in DFT. The minima and tops given here were then relaxed in r²SCAN+rVV10, with every atom free and the cell fixed, the tops by a climbing elastic band. The atom was also dropped on any of the usual sites that those lacked in r²SCAN+rVV10 itself. The path is the lowest over all those hops, which may be joined through copies by symmetry. Hops that looked far lower than the highest weren't climbed. No path was tried on which the atom stays behind in place of one of the sheet's, so a lower route may exist.", "lab_check": "The barriers are unchecked, as we found no measured one for a metal's passage through a known opening. Against related measurements, mostly on supported sheets or bulk crystals, r²SCAN+rVV10 missed two of our marks. Taking a top under the free atom's energy plus 0.3 eV as passable, it gave 4 of 5 reported outcomes (3 of them inferred with DFT's help), but not the only one that was blocked, Au at bilayer silica. For K on graphene it gave a binding 46% (0.46 eV) stronger, and a height just over 7% lower, than those on graphite, against marks of 25% and 7%. It met our marks on 6 bond lengths in graphene's holes (1.2% off on average; 4 are EXAFS fits of N-doped carbon powders) and on adatoms' sites and magnetism (5 of 6 right, but not Co's site).", "known_errors": "The search can miss a lower path or minimum. A second one, with other random starts and twice the effort, moved 5 of 58 random cases' barriers by over 0.1 eV: one down by 0.4 eV (53%), and four up by 8 to 14%. Another learned potential led DFT to a barrier over 0.1 eV lower in 2 of 27 (by 4 to 5%), and to such a deeper minimum in 1 of 28 (by 7% of its binding). Cells about twice as large moved 10 barriers by 0.05 eV on average (1.5% of their mean, but 45% of the smallest), and their binding energies by up to 7%, though the cases that depend most on the k-mesh weren't among them. In 4 cases VASP, on the same structures, differed by up to 0.02 eV in the barrier (at most 8%) and up to 0.13 eV in the binding energy (29% of that one).", "definitions": "A minimum counts if the guest has pulled none of the sheet's atoms from its place, or else only where no other was found. A landing is the lowest such one that an atom dropped from that side relaxed into, which can lie within the sheet, or at which the proposed paths stopped at over 2.2 Å from the middle on that side, if the way from there has the same top. A barrier is the path's top over that landing, so it leaves out the energy to get away again afterwards. The binding energy is the free atom's and the empty sheet's, less that of the deepest minimum that counts, which needn't lie on the path. A height is over the sheet's middle plane, as that lies about the atom. The solid metal is hcp Co.", "empty_sheet": {"cell": "Mo27Se54", "unstrained_lattice_constant_A": 3.304, "faces_are_alike": true, "widest_straight_channel_radius_to_the_nuclei_A": 1.91, "cell_moment_muB": {"r²SCAN+rVV10": 0.0, "HSE06+rVV10": 0.0, "rev-vdW-DF2": 0.0, "RPBE": 0.0}, "highest_filled_and_lowest_empty_level_from_the_upper_vacuum_eV": {"r²SCAN+rVV10": [-5.58, -4.01], "HSE06+rVV10": [-5.81, -3.87]}}, "free_atom_moment_muB": {"r²SCAN+rVV10": 3.0, "HSE06+rVV10": 3.0, "rev-vdW-DF2": 3.0, "RPBE": 3.0}, "energies": {"barrier_from_above_eV": {"r²SCAN+rVV10": 0.81, "HSE06+rVV10": 0.61, "rev-vdW-DF2": 0.85, "RPBE": 0.81}, "binding_energy_eV": {"r²SCAN+rVV10": 2.0, "HSE06+rVV10": 1.12, "rev-vdW-DF2": 2.33, "RPBE": 1.58}, "top_over_the_free_atom_eV": {"r²SCAN+rVV10": -1.19, "HSE06+rVV10": -0.5, "rev-vdW-DF2": -1.48, "RPBE": -0.77}, "deepest_minimum_over_the_solid_metal_eV": {"r²SCAN+rVV10": 2.89}, "top_over_the_solid_metal_eV": {"r²SCAN+rVV10": 3.7}}, "agreement": {"barrier_from_above": "The 4 functionals span 0.24 eV (30% of r²SCAN+rVV10's value), and agree on the sign.", "binding_energy": "The 4 functionals span 1.21 eV (60% of r²SCAN+rVV10's value), and agree on the sign.", "top_over_the_free_atom": "The 4 functionals span 0.98 eV (82% of r²SCAN+rVV10's value), and agree on the sign."}, "rates": {"about": "log₁₀ of the passages a second of an atom at the upper landing, by Arrhenius's law with an assumed, and not calculated, attempt frequency of 10¹³ per second. It leaves out getting away on the far side, and the atom's leaving by easier ways.", "at_100_C": {"r²SCAN+rVV10": 2.1, "HSE06+rVV10": 4.8, "rev-vdW-DF2": 1.5, "RPBE": 2.1, "spread_in_decades": 3.2}, "at_400_C": {"r²SCAN+rVV10": 6.9, "HSE06+rVV10": 8.4, "rev-vdW-DF2": 6.6, "RPBE": 6.9, "spread_in_decades": 1.8}}, "landing_from_above": {"height_A": 2.58, "nearest_neighbours_A": {"Se": [2.21, 2.21, 2.27], "Mo": [2.58]}, "guest_hirshfeld_moment_muB": 1.28, "guest_bader_charge_e": 0.39, "largest_move_of_a_sheet_atom_A": 0.18, "cell_moment_muB": {"r²SCAN+rVV10": 1.0, "HSE06+rVV10": 1.0, "rev-vdW-DF2": 1.0, "RPBE": 1.0}, "highest_filled_and_lowest_empty_level_from_the_upper_vacuum_eV": {"r²SCAN+rVV10": [-4.62, -3.98], "HSE06+rVV10": [-4.53, -3.72]}}, "top_of_the_path": {"height_A": 2.66, "nearest_neighbours_A": {"Se": [2.16, 2.16], "Mo": [2.85]}, "guest_hirshfeld_moment_muB": 1.49, "guest_bader_charge_e": 0.45, "largest_move_of_a_sheet_atom_A": 0.29, "cell_moment_muB": {"r²SCAN+rVV10": 1.0, "HSE06+rVV10": 1.0, "rev-vdW-DF2": 1.0, "RPBE": 1.0}, "highest_filled_and_lowest_empty_level_from_the_upper_vacuum_eV": {"r²SCAN+rVV10": [-4.59, -3.87], "HSE06+rVV10": [-4.63, -3.73]}, "energy_of_bending_the_sheet_alone_eV": 0.57}, "path": {"about": "From above to below, in r²SCAN+rVV10, without the finer mesh. Energies count from the landing from above, and the images' include the smearing's entropy.", "steps": [{"minimum_eV": 0.0, "height_A": 2.58, "nearest_neighbours_A": {"Se": [2.21, 2.21, 2.27], "Mo": [2.58]}}, {"hop": "climbed", "top_eV": 0.82, "images_height_A": [2.58, 2.66, 2.66, 2.34, 1.76], "images_eV": [0.0, 0.32, 0.82, 0.45, 0.25], "images_cell_moment_muB": [1.0, 1.0, 1.0, 1.0, 1.0]}, {"minimum_eV": 0.25, "height_A": 1.76, "nearest_neighbours_A": {"Se": [2.16, 2.16, 2.16], "Mo": [2.65, 2.65, 2.65]}}, {"hop": "climbed", "top_eV": 0.33, "images_height_A": [1.76, 1.23, 1.05, 0.76, 0.6], "images_eV": [0.25, 0.33, 0.32, 0.31, 0.29], "images_cell_moment_muB": [1.0, 1.0, 1.0, 1.0, 1.0]}, {"minimum_eV": 0.28, "height_A": 0.6, "nearest_neighbours_A": {"Mo": [2.24, 2.3, 2.3], "Se": [2.31, 2.31, 2.33]}}, {"hop": "climbed", "top_eV": 0.72, "images_height_A": [0.6, 0.45, 0.0, -0.45, -0.6], "images_eV": [0.29, 0.36, 0.72, 0.36, 0.29], "images_cell_moment_muB": [1.0, 1.0, 1.0, 1.0, 1.0]}, {"minimum_eV": 0.28, "height_A": -0.6, "nearest_neighbours_A": {"Mo": [2.24, 2.3, 2.3], "Se": [2.31, 2.31, 2.33]}}, {"hop": "a copy of another by symmetry", "top_eV": 0.33, "images_height_A": [-0.6, -0.76, -1.05, -1.23, -1.76], "images_eV": [0.29, 0.31, 0.32, 0.33, 0.25], "images_cell_moment_muB": [1.0, 1.0, 1.0, 1.0, 1.0]}, {"minimum_eV": 0.25, "height_A": -1.76, "nearest_neighbours_A": {"Se": [2.16, 2.16, 2.16], "Mo": [2.65, 2.65, 2.65]}}, {"hop": "a copy of another by symmetry", "top_eV": 0.82, "images_height_A": [-1.76, -2.34, -2.66, -2.66, -2.58], "images_eV": [0.25, 0.45, 0.82, 0.32, 0.0], "images_cell_moment_muB": [1.0, 1.0, 1.0, 1.0, 1.0]}, {"minimum_eV": 0.0, "height_A": -2.58, "nearest_neighbours_A": {"Se": [2.21, 2.21, 2.27], "Mo": [2.58]}}], "higher_paths_tops_eV": [1.98, 1.98]}, "structures": {"about": "Cartesian positions in Å, from r²SCAN+rVV10, of the guest and of 24 of the sheet's atoms about its way.", "cell": [[14.866, 8.583, 0.0], [-14.866, 8.583, 0.0], [0.0, 0.0, 17.0]], "empty": ["Mo 3.30 1.91 0.00", "Se -3.30 3.81 1.66", "Se -3.30 3.81 -1.66", "Mo 0.00 1.91 0.00", "Se 1.65 0.95 1.66", "Se 1.65 0.95 -1.66", "Mo -1.65 4.77 0.00", "Se 0.00 3.81 1.66", "Se 0.00 3.81 -1.66", "Mo 1.65 4.77 0.00", "Se 3.30 3.81 1.66", "Se 3.30 3.81 -1.66", "Mo 0.00 -3.81 0.00", "Mo -1.65 -0.95 0.00", "Se 0.00 -1.91 1.66", "Se 0.00 -1.91 -1.66", "Mo 1.65 -0.95 0.00", "Se 3.30 -1.91 1.66", "Se 3.30 -1.91 -1.66", "Se -3.30 -1.91 1.66", "Se -3.30 -1.91 -1.66", "Mo -3.30 1.91 0.00", "Se -1.65 0.95 1.66", "Se -1.65 0.95 -1.66"], "landing_from_above": ["Co -0.04 1.94 2.66", "Mo 3.32 1.93 0.02", "Se -3.32 3.82 1.68", "Se -3.29 3.81 -1.65", "Mo -0.03 1.92 0.08", "Se 1.75 0.89 1.75", "Se 1.62 0.97 -1.58", "Mo -1.66 4.78 0.02", "Se 0.01 3.96 1.77", "Se 0.01 3.79 -1.60", "Mo 1.68 4.78 0.02", "Se 3.33 3.83 1.68", "Se 3.30 3.81 -1.65", "Mo 0.00 -3.82 0.00", "Mo -1.65 -0.98 0.02", "Se 0.00 -1.93 1.68", "Se 0.00 -1.91 -1.65", "Mo 1.64 -0.98 0.02", "Se 3.32 -1.93 1.66", "Se 3.29 -1.90 -1.66", "Se -3.32 -1.94 1.66", "Se -3.30 -1.90 -1.66", "Mo -3.32 1.92 0.02", "Se -1.77 0.87 1.77", "Se -1.63 0.96 -1.60"], "top_of_the_path": ["Co 0.00 0.70 2.73", "Mo 3.36 1.94 0.00", "Se -3.35 3.84 1.67", "Se -3.29 3.83 -1.66", "Mo 0.00 1.81 0.11", "Se 1.92 0.89 1.77", "Se 1.65 0.97 -1.59", "Mo -1.67 4.76 0.04", "Se 0.00 3.79 1.70", "Se 0.00 3.74 -1.57", "Mo 1.67 4.76 0.04", "Se 3.35 3.84 1.67", "Se 3.29 3.83 -1.66", "Mo 0.00 -3.79 0.04", "Mo -1.71 -0.95 0.04", "Se 0.00 -1.86 1.73", "Se 0.00 -1.87 -1.60", "Mo 1.71 -0.95 0.04", "Se 3.36 -1.93 1.67", "Se 3.30 -1.90 -1.66", "Se -3.36 -1.93 1.67", "Se -3.30 -1.90 -1.66", "Mo -3.36 1.94 0.00", "Se -1.92 0.89 1.77", "Se -1.65 0.97 -1.59"]}, "run_times": ["relaxation with r²SCAN+rVV10 in our DFT code (3 atoms): 7 s on 8 vCPUs (AMD EPYC).", "starting structures, relaxed by the learned potential PET-MAD-S 1.6 (81 atoms): 41 s on 4 vCPUs (AMD EPYC).", "r²SCAN+rVV10 relaxations in our DFT code, with searches for lower electronic states, 10 runs (81 to 82 atoms): 140 to 971 s each on 16 vCPUs (AMD EPYC).", "a search for resting places and paths, by the learned potential PET-MAD-S 1.6 (82 atoms): 763 s on 8 vCPUs (AMD EPYC).", "r²SCAN+rVV10 climbing elastic band in our DFT code, with a search for lower electronic states at its top, 7 runs (82 atoms): 693 to 2,294 s each on 16 vCPUs (AMD EPYC).", "single points in our DFT code, with searches for lower electronic states, by r²SCAN+rVV10, rev-vdW-DF2, RPBE, 4 runs (1 to 82 atoms): 174 to 890 s each on 16 vCPUs (AMD EPYC).", "HSE06+rVV10 single point in our DFT code, started from r²SCAN+rVV10's, with searches for lower electronic states, 4 runs (1 to 82 atoms): 36 to 97 s each on one H200.", "single points in our DFT code, with searches for lower electronic states, by r²SCAN+rVV10 (81 atoms): 171 s on 16 vCPUs (AMD EPYC).", "r²SCAN+rVV10 relaxation of the solid metal in our DFT code (2 atoms): 12 s on 8 vCPUs (AMD EPYC)."]}